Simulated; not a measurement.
{"material": "amorphous Al₀.₈Nd₀.₂O₁.₅ on 4H-SiC", "family": "amorphous insulators on GaN and silicon carbide", "design": {"channel": "4H-SiC", "host": "Al", "guest": "Nd", "share": 0.2, "nitrogen": 0}, "what": "one cell of amorphous Al₀.₈Nd₀.₂O₁.₅", "formula": "Al37Nd9O69", "method": "Quenched from the melt with the learned potential PET-MAD, which also gave the vibrations, and relaxed with its cell in r²SCAN (our DFT code). The gap with vibrations is from one snapshot, so its difference from the gap at rest is noisy. A gap is at Γ. It passes over one filled level for every 20 anions, and up to as many empty ones that are spread over fewer than ten atoms. Our DFT code is version 0.2.0, and VASP is version 6.6.1, in our patched build r10. PET-MAD gives forces in two ways, as the gradient of its energy and by a quicker direct prediction, which needn't agree with it. This cell was quenched with the gradient, and the glasses in the method's own check against measurements with the direct forces. The optical permittivity is from r²SCAN in VASP.", "check_against_measurements": {"summary": "Barriers for holes were compared with 18 photoemission values from three groups, mostly of simple oxides on GaN. A change of insulator within one group's values was 0.63 eV off, against 1.03 eV for predicting no change, but among the metal oxides alone it was hardly better than predicting no change. Barriers for electrons failed the same check (1.6 eV off, no better than no change), and oxynitrides, the interface's own dipole and the other properties are unchecked.", "properties": {"barrier for holes": {"bar": "missed, with an error in a change of 0.63 eV, where 0.5 was allowed and predicting no change gives 1.03", "least_change_taken_as_resolved": "0.65 eV"}}, "failed": {"barrier for electrons": "an error in a change of 1.63 eV, against a bar of 0.50 and 1.60 for predicting no change"}}, "known_limit": "Against 12 measured cases on GaN and SiC, ten of this method's conduction edges were within about 0.8 eV, as often high as low. MgO's was about 3 eV too low, and that of an oxide of Al and Ti 1.5 eV too high. So a change in the barrier for electrons between insulators was no better than predicting none. Where our DFT code holds a lanthanide's 4f shell in the core, it uses pslibrary's PAW files with an added f projector. That projector was set by agreement with VASP, so a repeat in VASP isn't wholly independent.", "caveats": ["The learned potential treated Nd as La. DFT has Nd with its 4f shell in the core, so the edges leave out any 4f levels.", "By our own rule, a cell is partly crystallised if its cations' strongest Bragg peak is over half a perfect crystal's. Glassy ones have 0.15 to 0.4 of it, and some lie between.", "The hybrid's gaps of these glasses can miss those of real films by about 2 eV either way. Silica's is 9.9 eV against a measured 8.9 (Afanas'ev and Stesmans, 2000), and MgO's barriers on GaN are 2.3 eV for holes and 0.1 for electrons, against a measured 1.2 and 2.8 (Supardan and colleagues, 2019)."], "quench_ps": 13.8, "partly_crystallised": false, "density_g_cm3": 3.942, "optical_permittivity_zz": 2.957, "gap_ev": {"r2scan": 4.357, "hse06": 5.405, "dielectric_dependent_pbe0": 6.998, "dielectric_dependent_pbe0_with_vibrations": 6.617}, "cations": {"Al": {"anions_around": 4.432, "median_bond_angstrom": 1.793}, "Nd": {"anions_around": 7.0, "median_bond_angstrom": 2.472}}, "largest_force_left_ev_angstrom": 0.043, "structure_from_learned_potential": {"lattice_angstrom": [[11.299, 0.0, 0.0], [0.0, 11.299, 0.0], [0.0, 0.0, 11.299]], "sites_fractional": [["Nd", 0.8847, 0.234, 0.8491], ["Al", 0.6621, 0.1226, 0.0607], ["Al", 0.4594, 0.6773, 0.2233], ["Al", 0.7959, 0.4163, 0.6475], ["Al", 0.8393, 0.5248, 0.424], ["O", 0.3054, 0.1828, 0.4901], ["O", 0.5124, 0.5359, 0.5365], ["O", 0.4247, 0.3458, 0.6642], ["Al", 0.3351, 0.4001, 0.9557], ["Nd", 0.5861, 0.8913, 0.3938], ["O", 0.5096, 0.1128, 0.094], ["O", 0.0424, 0.405, 0.9431], ["Al", 0.7786, 0.6731, 0.9148], ["O", 0.6506, 0.5964, 0.9471], ["O", 0.1134, 0.8077, 0.5665], ["O", 0.0979, 0.2131, 0.1349], ["O", 0.3807, 0.2877, 0.2427], ["O", 0.238, 0.7629, 0.0368], ["O", 0.3349, 0.4602, 0.3969], ["Al", 0.2004, 0.6693, 0.1553], ["O", 0.0662, 0.1664, 0.9283], ["Al", 0.9635, 0.7835, 0.5185], ["Al", 0.4062, 0.8193, 0.8308], ["Al", 0.509, 0.981, 0.6598], ["O", 0.1659, 0.3285, 0.6216], ["O", 0.6932, 0.4042, 0.1134], ["Nd", 0.5456, 0.2448, 0.7962], ["O", 0.029, 0.9143, 0.7755], ["O", 0.1397, 0.4051, 0.2921], ["Al", 0.2917, 0.4204, 0.2397], ["O", 0.0051, 0.8741, 0.3948], ["Al", 0.0221, 0.0815, 0.0704], ["Al", 0.493, 0.9458, 0.0769], ["O", 0.7464, 0.5294, 0.5505], ["O", 0.9492, 0.6475, 0.4404], ["O", 0.7384, 0.6968, 0.7664], ["O", 0.7271, 0.6407, 0.3489], ["Al", 0.3458, 0.0425, 0.4437], ["O", 0.8101, 0.2779, 0.5787], ["Al", 0.6265, 0.6241, 0.4737], ["O", 0.8598, 0.0993, 0.6914], ["Al", 0.9464, 0.5253, 0.0705], ["O", 0.808, 0.1097, 0.4377], ["Al", 0.1709, 0.1822, 0.5675], ["Al", 0.7924, 0.323, 0.2071], ["O", 0.1145, 0.9576, 0.0417], ["O", 0.4891, 0.6836, 0.3782], ["O", 0.5946, 0.1908, 0.5936], ["O", 0.1778, 0.8026, 0.2449], ["Al", 0.1425, 0.293, 0.0008], ["Al", 0.0323, 0.3155, 0.2305], ["O", 0.6379, 0.7552, 0.5511], ["O", 0.2431, 0.4102, 0.0797], ["O", 0.9459, 0.4096, 0.455], ["O", 0.3214, 0.0175, 0.1503], ["O", 0.408, 0.9123, 0.9534], ["Al", 0.287, 0.4005, 0.6836], ["Nd", 0.5711, 0.5729, 0.7461], ["O", 0.0577, 0.6252, 0.1184], ["O", 0.3255, 0.5908, 0.2003], ["O", 0.4592, 0.0751, 0.3404], ["O", 0.7396, 0.1714, 0.1873], ["O", 0.7518, 0.4249, 0.3248], ["O", 0.9261, 0.3878, 0.1404], ["O", 0.8419, 0.7944, 0.0021], ["Nd", 0.2628, 0.0615, 0.8735], ["O", 0.3923, 0.6652, 0.8286], ["O", 0.2594, 0.8497, 0.775], ["Al", 0.697, 0.8281, 0.6814], ["Al", 0.153, 0.9072, 0.6782], ["Al", 0.2618, 0.6102, 0.769], ["O", 0.2858, 0.5519, 0.6225], ["O", 0.9119, 0.5876, 0.9246], ["O", 0.7604, 0.9303, 0.2797], ["O", 0.6875, 0.399, 0.7568], ["O", 0.7699, 0.9173, 0.8104], ["O", 0.1804, 0.0592, 0.662], ["Al", 0.3788, 0.5951, 0.4674], ["Al", 0.9072, 0.2497, 0.4583], ["Al", 0.0097, 0.506, 0.8294], ["Al", 0.0565, 0.0247, 0.3736], ["O", 0.6512, 0.9638, 0.0366], ["O", 0.9102, 0.2451, 0.2996], ["O", 0.2868, 0.2539, 0.9278], ["Nd", 0.1241, 0.5024, 0.4766], ["O", 0.208, 0.9754, 0.4002], ["O", 0.486, 0.4179, 0.9489], ["O", 0.5618, 0.574, 0.1676], ["O", 0.4848, 0.8281, 0.185], ["O", 0.8812, 0.0461, 0.0067], ["O", 0.4368, 0.0721, 0.7617], ["O", 0.7004, 0.1954, 0.9312], ["Al", 0.591, 0.4879, 0.0355], ["Al", 0.2316, 0.8964, 0.1254], ["Al", 0.7064, 0.5388, 0.2227], ["Al", 0.1752, 0.8161, 0.4072], ["O", 0.2717, 0.4617, 0.827], ["O", 0.8287, 0.6011, 0.1482], ["O", 0.4235, 0.9456, 0.5336], ["O", 0.0473, 0.1555, 0.4673], ["O", 0.2512, 0.6835, 0.4317], ["O", 0.9777, 0.0362, 0.2356], ["O", 0.6598, 0.9778, 0.6044], ["Al", 0.8904, 0.9527, 0.7202], ["Al", 0.8248, 0.0765, 0.2844], ["O", 0.9306, 0.4312, 0.7242], ["O", 0.8596, 0.8464, 0.6097], ["Al", 0.7829, 0.9338, 0.9625], ["Nd", 0.8876, 0.7809, 0.2301], ["Al", 0.7383, 0.1249, 0.5819], ["Al", 0.4054, 0.14, 0.2066], ["Nd", 0.4785, 0.3061, 0.4659], ["Nd", 0.0593, 0.7783, 0.9292], ["O", 0.1083, 0.6239, 0.7933], ["O", 0.5327, 0.8452, 0.7422]]}, "structure_after_r2scan": {"lattice_angstrom": [[11.273, -0.202, -0.213], [-0.202, 11.099, -0.011], [-0.213, -0.011, 11.457]], "sites_fractional": [["Nd", 0.8951, 0.2209, 0.8569], ["Al", 0.666, 0.1211, 0.0555], ["Al", 0.4614, 0.6797, 0.2193], ["Al", 0.7855, 0.4113, 0.6492], ["Al", 0.8513, 0.5216, 0.4334], ["O", 0.3072, 0.1829, 0.4948], ["O", 0.5171, 0.5282, 0.5255], ["O", 0.423, 0.3556, 0.6714], ["Al", 0.3331, 0.3993, 0.9583], ["Nd", 0.5816, 0.8903, 0.3991], ["O", 0.5128, 0.1005, 0.0962], ["O", 0.0463, 0.3703, 0.9254], ["Al", 0.7804, 0.6674, 0.9067], ["O", 0.6506, 0.5927, 0.9383], ["O", 0.115, 0.8123, 0.5604], ["O", 0.0858, 0.2116, 0.1352], ["O", 0.3845, 0.2856, 0.2454], ["O", 0.2342, 0.7741, 0.0398], ["O", 0.3355, 0.4564, 0.3979], ["Al", 0.2047, 0.6709, 0.1549], ["O", 0.0764, 0.133, 0.9381], ["Al", 0.9639, 0.7808, 0.5125], ["Al", 0.4206, 0.8265, 0.8198], ["Al", 0.5193, 0.0093, 0.6528], ["O", 0.169, 0.3293, 0.623], ["O", 0.6939, 0.4161, 0.1192], ["Nd", 0.5387, 0.253, 0.808], ["O", 0.0354, 0.9057, 0.7777], ["O", 0.1398, 0.4084, 0.2899], ["Al", 0.2919, 0.4148, 0.2395], ["O", 0.0014, 0.8665, 0.3852], ["Al", 0.0156, 0.0727, 0.0784], ["Al", 0.5053, 0.9359, 0.0682], ["O", 0.7542, 0.5313, 0.5512], ["O", 0.9653, 0.637, 0.4504], ["O", 0.7391, 0.7018, 0.7635], ["O", 0.7284, 0.6528, 0.3557], ["Al", 0.3455, 0.0436, 0.4402], ["O", 0.7879, 0.281, 0.5632], ["Al", 0.6375, 0.6213, 0.476], ["O", 0.8743, 0.1073, 0.6828], ["Al", 0.9332, 0.5405, 0.0839], ["O", 0.8067, 0.1092, 0.4379], ["Al", 0.1748, 0.1793, 0.5735], ["Al", 0.7918, 0.3315, 0.2079], ["O", 0.067, 0.9236, 0.0814], ["O", 0.4893, 0.6879, 0.3726], ["O", 0.5852, 0.1665, 0.6149], ["O", 0.1916, 0.7976, 0.2523], ["Al", 0.1465, 0.2745, 0.0011], ["Al", 0.0289, 0.318, 0.2263], ["O", 0.6247, 0.7464, 0.5617], ["O", 0.2436, 0.3969, 0.0802], ["O", 0.9528, 0.4052, 0.4713], ["O", 0.2909, 0.0379, 0.1295], ["O", 0.4135, 0.9105, 0.9467], ["Al", 0.2862, 0.4093, 0.6939], ["Nd", 0.568, 0.5792, 0.7338], ["O", 0.0622, 0.6258, 0.1112], ["O", 0.3271, 0.5873, 0.1977], ["O", 0.4498, 0.0639, 0.3316], ["O", 0.7351, 0.1783, 0.1854], ["O", 0.7637, 0.4356, 0.3241], ["O", 0.9244, 0.3938, 0.136], ["O", 0.8459, 0.7963, 0.9866], ["Nd", 0.2723, 0.0535, 0.8775], ["O", 0.4104, 0.669, 0.8237], ["O", 0.2629, 0.8258, 0.7681], ["Al", 0.695, 0.8343, 0.6783], ["Al", 0.1561, 0.9, 0.6809], ["Al", 0.2637, 0.6278, 0.7716], ["O", 0.2853, 0.5582, 0.6296], ["O", 0.9115, 0.5772, 0.9296], ["O", 0.7451, 0.9376, 0.2752], ["O", 0.6677, 0.4025, 0.7425], ["O", 0.7789, 0.9309, 0.7982], ["O", 0.1848, 0.0559, 0.6701], ["Al", 0.3855, 0.598, 0.4583], ["Al", 0.9058, 0.2491, 0.4623], ["Al", 0.009, 0.4914, 0.836], ["Al", 0.0518, 0.0237, 0.3773], ["O", 0.6552, 0.9587, 0.0232], ["O", 0.9083, 0.2534, 0.3027], ["O", 0.2873, 0.2493, 0.9219], ["Nd", 0.135, 0.4977, 0.4761], ["O", 0.2036, 0.9771, 0.3987], ["O", 0.4853, 0.4079, 0.958], ["O", 0.566, 0.585, 0.1635], ["O", 0.4844, 0.832, 0.1819], ["O", 0.8701, 0.055, 0.0129], ["O", 0.4329, 0.075, 0.7648], ["O", 0.7004, 0.1999, 0.9288], ["Al", 0.5914, 0.4933, 0.0363], ["Al", 0.2146, 0.9008, 0.135], ["Al", 0.7095, 0.5533, 0.2293], ["Al", 0.1767, 0.8125, 0.4085], ["O", 0.2763, 0.4722, 0.8342], ["O", 0.8283, 0.6225, 0.1551], ["O", 0.4278, 0.9525, 0.5322], ["O", 0.0463, 0.1518, 0.4734], ["O", 0.2548, 0.6817, 0.4372], ["O", 0.9649, 0.0404, 0.2444], ["O", 0.6683, 0.9724, 0.5873], ["Al", 0.9024, 0.9556, 0.7111], ["Al", 0.8166, 0.0854, 0.2865], ["O", 0.9142, 0.4136, 0.7386], ["O", 0.8659, 0.8466, 0.6026], ["Al", 0.7839, 0.9356, 0.9484], ["Nd", 0.8848, 0.8188, 0.2098], ["Al", 0.7385, 0.1236, 0.5804], ["Al", 0.4033, 0.1365, 0.1994], ["Nd", 0.4716, 0.3134, 0.4829], ["Nd", 0.0554, 0.767, 0.9317], ["O", 0.1063, 0.6158, 0.8005], ["O", 0.5439, 0.8678, 0.7389]]}, "run_times": ["r²SCAN and HSE06 on the channel's crystal in our DFT code (8 atoms): 8 s on 16 vCPUs (Intel Xeon).", "melt and quench of the insulator on the channel with PET-MAD, 10 runs (290 atoms): 1,314 to 1,888 s each on 16 vCPUs (AMD EPYC).", "r²SCAN relaxation of the stack in our DFT code, 10 runs (386 atoms): 191 to 521 s each on 16 vCPUs (AMD EPYC).", "melt, quench and vibrations of the glass with PET-MAD, on its energy's gradient, 6 runs (115 atoms): 3,627 to 3,780 s each on 4 vCPUs (AMD EPYC).", "r²SCAN relaxation of the glass in our DFT code, 6 runs (115 atoms): 89 to 259 s each on 16 vCPUs (AMD EPYC, Intel Xeon).", "levels of the glass in our DFT code, once with HSE06 and twice with dielectric-dependent PBE0, 6 runs (115 atoms): 187 to 469 s each on 16 vCPUs (AMD EPYC, Intel Xeon)."]}